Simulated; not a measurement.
{"material": "amorphous Sb₂₅Te₃₈Se₃₇", "nominal_atomic_percent": {"Sb": 25.0, "Se": 37.0, "Te": 38.0}, "how_its_cells_were_made": "A learned potential (a NEP) cooled 6 melts of about 100 atoms (starting temperature 1200 K) at 0.7 K/ps, under 0.3 GPa, and another, PET-MAD, annealed them. VASP, in r²SCAN+rVV10 without spin, then relaxed each glass's atoms and volume at 0 K. The melts were cooled under a load, which was chosen to bring six trial glasses near their measured densities. So fast a quench leaves more disorder than a real glass has, and the composition may really crystallise or unmix.", "cell": "Number 1 of 6. One cell's values scatter about the glass's.", "atoms_in_the_cell": {"Sb": 24, "Se": 36, "Te": 37}, "structure": {"method": "A learned potential's quench, last relaxed in r²SCAN+rVV10 by our DFT code.", "cubic_cell_side_angstrom": 14.63, "positions_angstrom": {"Sb": [[3.96, 7.39, 0.85], [6.19, 0.08, 14.34], [1.92, 9.43, 13.29], [5.2, 6.76, 11.39], [14.22, 4.39, 4.66], [13.03, 0.69, 5.36], [13.43, 2.65, 9.42], [1.1, 0.0, 2.75], [2.14, 2.64, 7.43], [12.51, 13.18, 1.24], [9.82, 2.9, 11.01], [2.75, 7.18, 5.27], [6.97, 10.59, 14.41], [6.31, 12.75, 11.15], [6.29, 5.88, 7.2], [14.06, 6.59, 12.95], [9.48, 2.07, 7.17], [6.21, 5.75, 3.31], [10.02, 13.16, 12.85], [2.32, 2.94, 11.82], [11.41, 9.83, 4.39], [0.08, 9.09, 2.7], [5.79, 3.21, 9.83], [6.97, 9.11, 5.19]], "Se": [[3.83, 1.59, 10.11], [8.31, 6.96, 5.4], [9.17, 10.35, 3.25], [5.22, 8.2, 3.21], [6.07, 8.1, 13.81], [7.36, 0.69, 8.02], [13.25, 1.18, 2.81], [0.08, 2.82, 14.5], [4.25, 5.32, 9.19], [10.8, 0.78, 9.77], [3.03, 10.06, 0.82], [0.5, 13.06, 0.78], [6.14, 3.67, 12.43], [7.96, 10.86, 11.99], [8.52, 13.06, 0.35], [13.06, 11.6, 3.36], [12.39, 7.91, 2.84], [7.94, 3.39, 5.42], [5.35, 8.29, 7.22], [12.03, 4.01, 11.73], [9.81, 5.7, 2.33], [4.94, 4.86, 1.3], [1.39, 2.55, 4.89], [12.38, 3.11, 6.14], [11.71, 11.43, 13.98], [4.84, 12.53, 13.36], [4.51, 5.0, 5.33], [9.4, 4.24, 8.75], [0.45, 0.87, 8.28], [7.48, 0.28, 11.95], [8.31, 6.98, 1.01], [4.6, 2.35, 13.64], [7.42, 7.33, 10.1], [10.52, 14.45, 5.34], [14.05, 8.87, 14.2], [0.71, 4.23, 10.23]], "Te": [[9.68, 8.81, 7.67], [1.13, 0.51, 12.77], [7.61, 2.54, 1.37], [1.95, 8.79, 9.05], [2.28, 6.25, 13.12], [9.72, 13.74, 2.93], [9.67, 9.18, 0.53], [13.9, 11.41, 11.13], [10.9, 4.67, 0.21], [13.23, 0.4, 11.35], [4.3, 14.22, 2.24], [3.65, 11.31, 6.73], [6.52, 1.82, 3.87], [3.95, 0.74, 6.21], [14.04, 8.06, 10.23], [3.67, 13.57, 8.28], [1.57, 6.48, 2.74], [6.92, 13.4, 5.37], [1.33, 11.87, 5.27], [2.08, 2.35, 1.37], [8.73, 13.25, 8.84], [10.23, 1.68, 1.88], [10.82, 10.64, 9.48], [4.09, 9.29, 10.72], [12.05, 12.36, 7.67], [1.76, 12.17, 11.99], [0.01, 11.75, 8.48], [0.71, 5.85, 6.81], [0.31, 9.31, 5.62], [13.54, 5.07, 0.97], [6.98, 11.48, 7.46], [12.25, 5.96, 9.3], [11.89, 7.35, 6.92], [10.65, 8.28, 12.48], [5.78, 12.07, 3.18], [8.95, 6.25, 11.87], [11.57, 0.9, 13.76]]}}, "density": {"method": "The volume that VASP's r²SCAN+rVV10 gave after the learned potential's quench.", "known_error": "It was about 4% under the measured density in 32 chalcogenide glasses and films.", "g_per_cm3": 5.56}, "thermal_conductivity": {"method": "Calculated by the harmonic theory of Allen and Feldman, in r²SCAN+rVV10 without spin, by our plane-wave PAW DFT code. That relaxed the cell's atoms again at its volume, to 0.003 eV/Å, and found its force constants by perturbation theory, at 300 eV and Γ. They were interpolated to 4×4×4 wavevectors. The long-ranged forces of the Born charges are left out in this cell, where the filled and empty levels at that k-point, which may be a defect's, lie within 0.5 eV, and the levels there are smeared by 0.05 eV. A mode's diffusivity sums its couplings to the others by the heat flux, and we gave that sum's delta function a Gaussian's standard deviation of 0.3 meV, which is four spacings of the lower half of the modes. The modes have Bose–Einstein statistics, and the structure is frozen at every temperature. Anharmonicity, the long free paths of sound waves, any electrons' heat and a film's interfaces are left out.", "known_error": "It usually reads low, and it failed its check on changes. For about 35 chalcogenide glasses and films at room temperature, it gave a median of about 0.75 of the measured value, and 0.6 to 1.15 for eight in ten. Most bulk selenides read about 0.7, as did Ge₂Sb₂Te₅, the best-measured film, while one laboratory's films and two Te-rich glasses mostly read high. It followed the changes among bulk Ge–Ga–Se glasses, but among like tellurides it did worse than assuming none. Other temperatures are unchecked, and many such glasses soften or crystallise below 600 K.", "at_300_k_w_per_m_k": 0.166, "along_x_y_and_z_at_300_k_w_per_m_k": [0.174, 0.156, 0.168], "by_temperature_w_per_m_k": {"100 K": 0.154, "150 K": 0.161, "200 K": 0.164, "250 K": 0.165, "300 K": 0.166, "400 K": 0.167, "500 K": 0.167, "600 K": 0.167}}, "run_times": ["r²SCAN+rVV10 relaxation, perturbation theory and Allen–Feldman sums in our DFT code (97 atoms): 1,125 s on 16 vCPUs (AMD EPYC)."]}